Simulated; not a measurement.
{"title": "On HfF₄(100), one Hf atom takes 2 OCH₃ in exchange for the surface's halide", "sort": "ligand exchange", "process": "A model of a step in thermal atomic layer etching. Materials and reagents are varied systematically, so this pair needn't be a known or workable etch.", "surface": "HfF₄(100). The reacting atom is one of the top Hf atoms, chosen for its low coordination. It starts with 6 F as neighbours, of which 1 F is terminal.", "notation": "Each energy is that of its equation's right side less the left, so it's negative where energy is released. What isn't in square brackets is a gas.", "series": [{"series": "On fluorides and fluorinated surfaces, a metal atom takes 2 OCH₃ in exchange for the surface's halide", "what_changes": "the surface", "here": "HfF₄(100)"}, {"series": "On surfaces of HfF₄, a metal atom takes 2 OCH₃ in exchange for the surface's halide", "what_changes": "the face or the site", "here": "HfF₄(100)"}, {"series": "On HfF₄(100), one Hf atom takes 2 of an anionic ligand in exchange for the surface's halide", "what_changes": "the ligand", "here": "OCH₃"}, {"series": "On HfF₄(100), one Hf atom takes one OCH₃ after another", "what_changes": "their number", "here": 2}], "method": {"slab": "The slab was cut from the crystal, at r²SCAN+rVV10's lattice, as a stoichiometric and nonpolar one whose ending the learned potential PET-MAD chose. Both its sides were relaxed in r²SCAN+rVV10 before its lowest atoms were held. For this record DFT relaxed all but the 54 held atoms of the slab's 160 (Hf₃₂F₁₂₈), in a periodic cell of 12.51 by 12.51 Å at 104° (1.52 nm²) that is 32.5 Å high.", "dft": "Plane-wave PAW DFT in our DFT code, with a cutoff of 570 eV (around which the plane waves fade out), the Γ point alone, Gaussian smearing of 0.02 eV and a dipole correction. Each gas is one molecule in a box, at the same cutoff. Structures were converged on r²SCAN+rVV10's own forces, to 0.03 eV/Å unless a doubt says otherwise, by our optimiser, in which a learned potential only chooses the next point. Each energy is then a single point with a search for lower electronic states, magnetic ones included. The values in HSE06-D3(BJ), rev-vdW-DF2, RPBE and ωB97M-V are such single points on r²SCAN+rVV10's structures, and not those methods' own minima or saddles. RPBE has no dispersion term, so can put a state that dispersion binds, as it does a large adsorbed molecule, far too high.", "search": "Each changed surface was searched with the potential PET-MAD-S 1.6, learned from r²SCAN without spin, with D3(BJ) added, in 144 to 480 relaxations from random starts, short hot dynamics, ligands placed anew and hops of anions. Only forms in which every ligand is whole and bonded to the reacting atom, and no other metal atom has moved by over 1.6 Å, were counted. Those counts include a deeper search, from new starts and with more moves of anions, for the surface with 2 OCH₃ on its Hf atom and 2 F fewer and the surface without its Hf atom and 4 F. The vacancy was also searched without the limit on moves, which gained 0.1 eV at most. Molecules' shapes and spins were searched with the learned potential OrbMol-v2. DFT relaxed the lowest one or few of each, and its own lowest is given. A lower form may exist.", "crystal": "The bulk crystal is HfF₄ in the space group C2/c, relaxed in r²SCAN+rVV10, with a 3×3×4 mesh of k-points."}, "known_errors": ["This sort missed our check against the temperatures at which chlorosilanes and TiCl₄ begin to etch fluoride powders, which tests only an order. Over 17 cases, the energy of an atom's whole removal from one flat face in r²SCAN+rVV10 put 28 of 38 like pairs (74%) in the measured order, where the mark was 75% and chance gives 50%. Those cases rest on seven slabs, and no other ligand or sort of surface was tested.", "A search with twice the effort and another seed led DFT to a form of one of the changed surfaces over 0.1 eV lower in 11 of 46 repeated cases (by up to 1.33 eV). Those repeats were made without any deeper search. On halides, slabs with 1.5 to 2.1 times the atoms changed 12 cases' energies by 0.076 eV on average (2.1% of their mean size), and by at most 0.22. VASP, on the same structures and where it found the same total moments, changed 26 cases' energies by 0.035 eV on average (1.3% of their mean size), and by at most 0.18. A finer k-mesh changed 24 cases' energies by 0.007 eV on average (0.2% of their mean size), and by at most 0.08.", "With two or more ligands on the atom, one search alone can miss a far lower form. ", "Molecules and crystals passed our check of the changes between like cases, against measured or tabulated enthalpies, which include the vibrations that these energies lack. r²SCAN+rVV10's mean errors, with their shares of the enthalpies' mean size, were 0.17 eV (5%) for 19 sublimations of halides, 0.10 eV (9%) for 13 gaseous dimers and adducts, 0.31 eV (33%) for 9 gas reactions that each exchange two to four F for Cl (half of it from InF₃ alone) and 0.33 eV (35%) for 4 reactions that form gaseous acetylacetonates. In the first two groups its values mostly lie above the enthalpies. On r²SCAN+rVV10's structures the four shares were 4, 8, 50 and 52% in HSE06-D3(BJ); 11, 10, 39 and 46% in rev-vdW-DF2; 43, 42, 41 and 53% in RPBE; 4, 5, 35 and 24% in ωB97M-V.", "Energies are electronic ones, extrapolated to no smearing, with no zero-point, thermal or entropy terms and no spin–orbit coupling. They hold for this slab and coverage, and the slab's size wasn't varied for this case.", "These are differences between minima. No barrier was calculated, nor any decomposition of the ligands, and each gas is the one written molecule, though some would condense or form larger ones."], "values": [{"quantity": "energy to take up the last ligand from its acid", "definition": "[the surface with 1 OCH₃ on its Hf atom and 1 F fewer] + CH₃OH → [the surface with 2 OCH₃ on its Hf atom and 2 F fewer] + HF", "eV": {"r²SCAN+rVV10": 0.24, "HSE06-D3(BJ)": 0.23, "rev-vdW-DF2": 0.22, "RPBE": 0.53, "ωB97M-V": 0.21}, "agreement": "The 4 methods with dispersion agree on the sign, and span 0.03 eV, or 12% of r²SCAN+rVV10's value. RPBE, without dispersion, has the same sign as r²SCAN+rVV10."}, {"quantity": "energy for the atom to leave with its ligands", "definition": "[the surface with 2 OCH₃ on its Hf atom and 2 F fewer] → [the surface without its Hf atom and 4 F] + HfF₂(OCH₃)₂", "eV": {"r²SCAN+rVV10": 4.25, "HSE06-D3(BJ)": 3.8, "rev-vdW-DF2": 3.29, "RPBE": 1.04, "ωB97M-V": 4.29}, "agreement": "The 4 methods with dispersion agree on the sign, and span 1.00 eV, or 24% of r²SCAN+rVV10's value. RPBE, without dispersion, has the same sign as r²SCAN+rVV10."}, {"quantity": "energy for the atom to leave as its plain halide", "definition": "[the starting surface] → [the surface without its Hf atom and 4 F] + HfF₄", "eV": {"r²SCAN+rVV10": 3.65, "HSE06-D3(BJ)": 3.23, "rev-vdW-DF2": 2.69, "RPBE": 0.81, "ωB97M-V": 3.69}, "agreement": "The 4 methods with dispersion agree on the sign, and span 1.00 eV, or 27% of r²SCAN+rVV10's value. RPBE, without dispersion, has the same sign as r²SCAN+rVV10."}, {"quantity": "energy of the whole removal from this site", "definition": "[the starting surface] + 2 CH₃OH → [the surface without its Hf atom and 4 F] + HfF₂(OCH₃)₂ + 2 HF", "eV": {"r²SCAN+rVV10": 4.45, "HSE06-D3(BJ)": 3.94, "rev-vdW-DF2": 3.44, "RPBE": 1.72, "ωB97M-V": 4.44}, "agreement": "The 4 methods with dispersion agree on the sign, and span 1.01 eV, or 23% of r²SCAN+rVV10's value. RPBE, without dispersion, has the same sign as r²SCAN+rVV10."}, {"quantity": "energy of the whole removal from the bulk crystal", "definition": "[one Hf atom's share of the bulk crystal] + 2 CH₃OH → HfF₂(OCH₃)₂ + 2 HF", "eV": {"r²SCAN+rVV10": 3.53, "HSE06-D3(BJ)": 3.1, "rev-vdW-DF2": 2.73, "RPBE": 1.4, "ωB97M-V": 3.52}, "agreement": "The 4 methods with dispersion agree on the sign, and span 0.80 eV, or 23% of r²SCAN+rVV10's value. RPBE, without dispersion, has the same sign as r²SCAN+rVV10."}, {"quantity": "energy to take up the last ligand from another reagent", "definition": "[the surface with 1 OCH₃ on its Hf atom and 1 F fewer] + Si(CH₃)₃(OCH₃) → [the surface with 2 OCH₃ on its Hf atom and 2 F fewer] + SiF(CH₃)₃", "eV": {"r²SCAN+rVV10": -0.31, "HSE06-D3(BJ)": -0.28, "rev-vdW-DF2": -0.29, "RPBE": -0.08, "ωB97M-V": -0.3}, "agreement": "The 4 methods with dispersion agree on the sign, and span 0.03 eV, or 10% of r²SCAN+rVV10's value. RPBE, without dispersion, has the same sign as r²SCAN+rVV10."}, {"quantity": "energy of the whole removal from this site by that reagent", "definition": "[the starting surface] + 2 Si(CH₃)₃(OCH₃) → [the surface without its Hf atom and 4 F] + HfF₂(OCH₃)₂ + 2 SiF(CH₃)₃", "eV": {"r²SCAN+rVV10": 3.36, "HSE06-D3(BJ)": 2.92, "rev-vdW-DF2": 2.44, "RPBE": 0.49, "ωB97M-V": 3.4}, "agreement": "The 4 methods with dispersion agree on the sign, and span 0.96 eV, or 29% of r²SCAN+rVV10's value. RPBE, without dispersion, has the same sign as r²SCAN+rVV10."}], "notes": ["In the search for the surface with 2 OCH₃ on its Hf atom and 2 F fewer, the learned potential met a form 0.18 eV below its own lowest, in which a ligand was no longer bonded to the reacting atom, and which DFT didn't calculate. That form was passed over, so the state may be metastable."], "states": {"about": "All of these are r²SCAN+rVV10's, unless a key names another method. An atom's number is its place in the cell, and a bonded neighbour is any atom within about 1.3 times the sum of the covalent radii. A slab's gap and edges are those of the whole thin slab at its k-points, surface states and underside included, so they aren't the material's own. Where a molecule has no bound empty level, its LUMO is a state of its box. The dipole is the whole cell's, and is positive where its positive end is on top. Numbers differ from state to state. Positions are those of the reacting atom, its ligands and their bonded neighbours, or of the atoms around a vacancy, with the vacuum along +z.", "each": [{"state": "the starting surface", "formula": "Hf₃₂F₁₂₈", "bonded_neighbours_Å": {"Hf30": "F148 1.87, F128 2.01, F134 2.02, F117 2.02, F139 2.04, F109 2.11"}, "bonds_that_tie_it_to_the_surface_Å": {"Hf30": [2.01, 2.02, 2.02, 2.04, 2.11]}, "bader_charges_e": {"Hf30": 2.91}, "gap_eV": {"r²SCAN+rVV10": 6.05, "HSE06-D3(BJ)": 7.61}, "band_edges_from_the_vacuum_eV": {"r²SCAN+rVV10": {"highest_filled": -10.83, "lowest_empty": -4.78}, "HSE06-D3(BJ)": {"highest_filled": -11.99, "lowest_empty": -4.38}}, "dipole_e_Å": 0.0, "positions_Å": "Hf30 4.20 6.51 17.83; F109 5.38 6.00 16.17; F117 4.10 4.52 18.15; F128 5.95 7.34 18.35; F134 3.69 8.34 17.14; F139 2.76 6.08 16.46; F148 3.32 6.80 19.46"}, {"state": "the surface with 1 OCH₃ on its Hf atom and 1 F fewer", "formula": "Hf₃₂CH₃OF₁₂₇", "other_starts_relaxed_by_dft_lie_higher_by_eV": [0.0, 0.01, 0.2], "bonded_neighbours_Å": {"Hf30": "O160 1.85, F128 2.03, F147 2.04, F117 2.05, F138 2.05, F109 2.14"}, "bonds_that_tie_it_to_the_surface_Å": {"Hf30": [2.03, 2.04, 2.05, 2.05, 2.14]}, "ligands'_bonds_to_metal_atoms_Å": ["OCH₃: O160–Hf30 1.85"], "rise_from_its_starting_place_Å": 0.02, "bader_charges_e": {"Hf30": 2.84, "O160": -1.19, "sum over the ligands": -0.51}, "gap_eV": {"r²SCAN+rVV10": 4.33, "HSE06-D3(BJ)": 5.56}, "dipole_e_Å": 0.43}, {"state": "the surface with 2 OCH₃ on its Hf atom and 2 F fewer", "formula": "Hf₃₂C₂H₆O₂F₁₂₆", "other_starts_relaxed_by_dft_lie_higher_by_eV": [0.0, 0.05, 0.32], "bonded_neighbours_Å": {"Hf30": "O159 1.86, O164 2.09, F133 2.05, F117 2.06, F138 2.08, F109 2.13"}, "bonds_that_tie_it_to_the_surface_Å": {"Hf30": [2.05, 2.06, 2.08, 2.13]}, "ligands'_bonds_to_metal_atoms_Å": ["OCH₃: O159–Hf30 1.86", "OCH₃: O164–Hf21 2.25, O164–Hf30 2.09"], "rise_from_its_starting_place_Å": 0.02, "bader_charges_e": {"Hf30": 2.81, "O159": -1.2, "O164": -1.23, "sum over the ligands": -1.17}, "gap_eV": {"r²SCAN+rVV10": 4.3, "HSE06-D3(BJ)": 5.53}, "band_edges_from_the_vacuum_eV": {"r²SCAN+rVV10": {"highest_filled": -8.26, "lowest_empty": -3.96}, "HSE06-D3(BJ)": {"highest_filled": -9.08, "lowest_empty": -3.55}}, "dipole_e_Å": 0.68, "positions_Å": "Hf21 7.57 8.71 17.90; Hf30 4.20 6.53 17.85; F109 5.39 6.00 16.16; F117 4.11 4.49 18.14; F133 3.81 8.36 17.03; F138 2.80 6.08 16.38; O159 3.00 6.84 19.24; C160 1.95 7.00 20.17; H161 1.48 7.97 20.02; H162 1.22 6.20 20.02; H163 2.35 6.94 21.18; O164 6.02 7.23 18.59; C165 6.00 7.07 20.04; H166 6.97 6.70 20.37; H167 5.78 8.03 20.51; H168 5.23 6.34 20.33"}, {"state": "CH₃OH", "formula": "CH₄O", "bonded_neighbours_Å": {"H1": "O2 0.96"}, "bader_charges_e": {"H1": 0.56, "O2": -1.11}}, {"state": "HF", "formula": "HF", "bonded_neighbours_Å": {"H1": "F2 0.92"}, "bader_charges_e": {"H1": 0.72, "F2": -0.72}}, {"state": "the surface without its Hf atom and 4 F", "formula": "Hf₃₁F₁₂₄", "other_starts_relaxed_by_dft_lie_higher_by_eV": [0.05, 0.13, 0.31], "bonded_neighbours_Å": {"F136": "Hf30 1.91", "F115": "Hf24 1.88", "Hf21": "F126 1.88, F138 1.89, F108 2.01, F109 2.11, F125 2.13, F112 2.14", "Hf24": "F115 1.88, F140 1.89, F141 2.03, F116 2.07, F121 2.11, F130 2.13", "Hf29": "F143 1.86, F129 2.03, F123 2.05, F128 2.06, F127 2.06, F137 2.08", "Hf22": "F52 2.02, F50 2.03, F112 2.04, F53 2.04, F45 2.08, F118 2.08, F111 2.09", "F126": "Hf21 1.88", "Hf25": "F139 1.88, F131 1.91, F122 2.13, F141 2.14, F117 2.15, F114 2.16, F108 2.20"}, "gap_eV": {"r²SCAN+rVV10": 5.8, "HSE06-D3(BJ)": 7.39}, "dipole_e_Å": -0.1, "positions_Å": "Hf21 -1.84 -3.47 17.81; Hf22 -2.16 -6.42 15.01; Hf24 2.93 2.53 17.92; Hf25 -0.41 0.39 17.89; Hf29 2.57 10.26 16.90; F115 2.97 4.06 19.01; F126 -1.27 -4.56 19.22; F136 2.88 6.15 16.21"}, {"state": "HfF₂(OCH₃)₂", "formula": "HfC₂H₆O₂F₂", "bonded_neighbours_Å": {"Hf1": "O9 1.90, O4 1.90, F2 1.91, F3 1.91"}, "bader_charges_e": {"Hf1": 2.7, "F2": -0.72, "F3": -0.72, "O4": -1.26, "O9": -1.26}, "homo_lumo_gap_eV": {"r²SCAN+rVV10": 6.67, "HSE06-D3(BJ)": 7.27}, "positions_Å": "Hf1 8.11 7.62 9.37; F2 9.79 6.82 8.96; F3 6.79 6.25 9.57; O4 8.26 8.58 10.99; C5 8.32 9.40 12.13; H6 8.02 10.42 11.88; H7 7.65 9.02 12.90; H8 9.34 9.42 12.52; O9 7.60 8.76 7.94; C10 7.24 9.71 6.98; H11 7.88 9.62 6.10; H12 6.20 9.55 6.67; H13 7.33 10.72 7.38"}, {"state": "HfF₄", "formula": "HfF₄", "bonded_neighbours_Å": {"Hf1": "F5 1.89, F2 1.89, F4 1.89, F3 1.89"}, "bader_charges_e": {"Hf1": 2.78, "F5": -0.69}}, {"state": "Si(CH₃)₃(OCH₃)", "formula": "SiC₄H₁₂O", "bonded_neighbours_Å": {"Si1": "O14 1.65, C6 1.86, C10 1.87, C2 1.87"}, "bader_charges_e": {"Si1": 3.05, "C10": -0.73, "O14": -1.42}}, {"state": "SiF(CH₃)₃", "formula": "SiC₃H₉F", "bonded_neighbours_Å": {"Si1": "F2 1.61, C11 1.86, C3 1.86, C7 1.86"}, "bader_charges_e": {"Si1": 3.06, "F2": -0.88, "C11": -0.75}}]}, "run_times": ["r²SCAN+rVV10 relaxation in our DFT code, with the learned potential PET-MAD choosing the steps, 17 runs (155 to 168 atoms): 59 to 803 s each on 16 vCPUs (AMD EPYC, Intel Xeon).", "r²SCAN+rVV10 single point in our DFT code, with a search for lower electronic states, 17 runs (155 to 168 atoms): 144 to 526 s each on 16 vCPUs (AMD EPYC, Intel Xeon).", "search for low forms with the learned potential PET-MAD and D3(BJ), 5 runs (155 to 168 atoms): 2,130 to 5,680 s each on 16 vCPUs (AMD EPYC, Intel Xeon).", "search for low forms with the learned potential PET-MAD and D3(BJ), 3 runs (155 to 160 atoms): 2,916 to 3,122 s each on 32 vCPUs (AMD EPYC).", "rev-vdW-DF2 single point in our DFT code, with a search for lower electronic states, 5 runs (155 to 168 atoms): 68 to 162 s each on 16 vCPUs (AMD EPYC, Intel Xeon).", "RPBE single point in our DFT code, with a search for lower electronic states, 5 runs (155 to 168 atoms): 55 to 457 s each on 16 vCPUs (AMD EPYC, Intel Xeon).", "HSE06-D3(BJ) single point in our DFT code, with a search for lower electronic states, 2 runs (155 to 160 atoms): 26 to 29 s each on one H200.", "ωB97M-V single point in our DFT code, with a search for lower electronic states, 2 runs (155 to 160 atoms): 72 to 75 s each on one H200.", "HSE06-D3(BJ) single point in our DFT code, with a search for lower electronic states, 2 runs (164 to 168 atoms): 1,011 to 2,097 s each on 16 vCPUs (AMD EPYC, AMD EPYC 9755).", "a run of our DFT code that needed more memory, 2 runs (164 to 168 atoms): 1,712 to 3,446 s each on 16 vCPUs (AMD EPYC 9755, Intel Xeon).", "ωB97M-V single point in our DFT code, with a search for lower electronic states, 2 runs (164 to 168 atoms): 3,555 to 3,863 s each on 32 vCPUs (AMD EPYC 9755).", "search for a molecule's low forms with the learned potential OrbMol-v2, 6 runs (2 to 18 atoms): 9 to 34 s each on 8 vCPUs (AMD EPYC, Intel Xeon).", "r²SCAN+rVV10 relaxation of a molecule in our DFT code, with the learned potential OrbMol-v2 choosing the steps, 6 runs (2 to 18 atoms): 12 to 45 s each on 16 vCPUs (AMD EPYC).", "r²SCAN+rVV10 single point of a molecule in our DFT code, with a search for lower electronic states, 6 runs (2 to 18 atoms): 32 to 104 s each on 8 vCPUs (AMD EPYC).", "rev-vdW-DF2 single point of a molecule in our DFT code, with a search for lower electronic states, 6 runs (2 to 18 atoms): 18 to 39 s each on 8 vCPUs (AMD EPYC).", "RPBE single point of a molecule in our DFT code, with a search for lower electronic states, 6 runs (2 to 18 atoms): 9 to 25 s each on 8 vCPUs (AMD EPYC).", "HSE06-D3(BJ) single point of a molecule in our DFT code, with a search for lower electronic states, 3 runs (2 to 14 atoms): 19 to 38 s each on 8 vCPUs (AMD EPYC).", "ωB97M-V single point of a molecule in our DFT code, with a search for lower electronic states, 2 runs (2 to 6 atoms): 66 to 80 s each on 8 vCPUs (AMD EPYC).", "HSE06-D3(BJ) single point in our DFT code, with a search for lower electronic states (155 atoms): 26 s on one H100.", "ωB97M-V single point in our DFT code, with a search for lower electronic states (155 atoms): 77 s on one H100.", "HSE06-D3(BJ) single point of a molecule in our DFT code, with a search for lower electronic states, 3 runs (5 to 18 atoms): 10 to 11 s each on one H200.", "ωB97M-V single point of a molecule in our DFT code, with a search for lower electronic states, 3 runs (13 to 18 atoms): 18 to 20 s each on one H200.", "ωB97M-V single point of a molecule in our DFT code, with a search for lower electronic states (5 atoms): 17 s on one H100.", "a run of our DFT code that needed more memory (14 atoms): 55 s on 8 vCPUs (AMD EPYC).", "r²SCAN+rVV10 single point of the bulk crystal in our DFT code, with a search for lower electronic states (30 atoms): 32 s on 16 vCPUs (AMD EPYC).", "rev-vdW-DF2 single point of the bulk crystal in our DFT code, with a search for lower electronic states (30 atoms): 13 s on 16 vCPUs (AMD EPYC).", "RPBE single point of the bulk crystal in our DFT code, with a search for lower electronic states (30 atoms): 12 s on 16 vCPUs (AMD EPYC).", "HSE06-D3(BJ) single point of the bulk crystal in our DFT code, with a search for lower electronic states (30 atoms): 26 s on one H200.", "ωB97M-V single point of the bulk crystal in our DFT code, with a search for lower electronic states (30 atoms): 43 s on one H200."]}